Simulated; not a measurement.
{"formula": "Bi2Sn3S8", "space_group": "C2/m", "property": "Bader charges", "method": {"name": "r²SCAN+rVV10, with Bader's analysis of the density", "program": "our DFT code", "known_error": "In our tests on over 100 crystals, our DFT code's and VASP's mean charges of an element differed by 0.01 e in the median, and by about 0.3 e at most, in perchlorates, where our DFT code's match a calculation with all the electrons."}, "notes": ["Sites are numbered by element in the order of the structure's list, and are given only where an element's atoms differ by 0.05 e or more.", "A Bader charge is not an oxidation state: in a salt it's usually smaller, and in an alloy it also counts how the atoms share the space.", "Our own script averages the atoms' charges, and gives any maximum of the density on a bond between two like atoms of a non-metal or metalloid to those atoms.", "The values leave out spin–orbit coupling.", "The remaining notes are on the crystal's structure and ground state.", "Without spin–orbit coupling, the gap in r²SCAN+rVV10 of a compound of Pb, Bi or Po can be far wider than the real one, as it is in PbTe and Bi₂Te₃."], "values": {"mean_charges_e": {"Bi": 1.38, "Sn": 1.52, "S": -0.92}, "charges_of_unlike_sites_e": {"Sn1": 1.17, "Sn2": 1.7}, "mean_basin_volumes_Å3": {"Bi": 25.2, "Sn": 16.9, "S": 30.0}}, "structure": {"cell": {"a": 14.189, "b": 7.396, "c": 6.879, "beta": 109.14}, "sites": [["Bi", "4i", 0.2465, 0, 0.8342], ["Sn", "2a", 0, 0, 0], ["Sn", "4h", 0, 0.2629, 0.5], ["S", "4i", 0.1079, 0, 0.4242], ["S", "4i", 0.3973, 0, 0.593], ["S", "8j", 0.1205, 0.2501, 0.8791]], "relaxed_in": "r²SCAN+rVV10", "starting_structure": "a calculated one from the Alexandria database"}, "ground_state": {"method": "r²SCAN+rVV10", "program": "our DFT code", "energy_above_hull_meV_per_atom": 114, "magnetic_order": "none"}, "run_times": {"this_property": ["Our DFT code, r²SCAN+rVV10 single point with Bader charges (13 atoms, 120 k-points): 14 s on 16 vCPUs (AMD EPYC)."]}}